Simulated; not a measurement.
{"formula": "Tb3Ga5", "space_group": "Pnma", "property": "relaxed structure and formation energy", "method": {"name": "r²SCAN", "program": "our DFT code", "known_error": "On compounds of trivalent lanthanides with 4f in the core in our tests, it missed measured volumes by 1.5% and five formation enthalpies by 0.1 eV per atom on average. Its competing phases and elements may have used any of our builds. Put on one zero, their energies agreed within 0.13 meV per atom in nine of ten, but about one magnetic run in fifty ended in another state."}, "notes": ["A learned potential took the relaxation's first steps, and DFT finished it. No distortion of lower symmetry was looked for, except any that an order of spins or orbitals brings, so the crystal may be unstable against one.", "The hull is built from a list of measured and predicted phases of these elements, in the same method. Most of those were relaxed by a learned potential and then loosely by DFT, which in a few left the potential's cell as it was.", "The states at the Fermi level are averaged over about 0.1 eV.", "A label such as Tb1 counts that element's sites, in the structure's order.", "Tb is calculated as trivalent, with its 4f electrons held in the core, so their moment and levels are left out. Its PAW file is pslibrary's, regenerated with an added f projector that was set by agreement with VASP.", "Holding 4f in the core leaves false steps in formation energy from one lanthanide to the next. The energy above the hull mostly cancels these steps. A frozen 4f shell overstates the lanthanides' contraction."], "values": {"formation_energy_eV_per_atom": -0.752, "energy_above_hull_meV_per_atom": 25, "band_gap_eV": 0.0, "states_at_fermi_level_per_eV_per_atom": 0.46, "unenhanced_sommerfeld_coefficient_mJ_per_K2_per_mol_of_atoms": 1.08, "density_g_per_cm3": 8.11, "volume_Å3_per_atom": 21.11, "magnetic_order_without_4f_moments": "none", "dimensions_of_bonding": 3, "is_polar": false, "nearest_neighbours_Å": {"Ga–Ga": 2.6, "Tb–Ga": 2.85}, "neighbours": {"Tb1": "9 Ga at 2.85 to 3.29 Å and 6 Tb (2 at 3.76, 2 at 3.87 and 2 at 3.89 Å)", "Tb2": "10 Ga at 2.98 to 3.32 Å and 6 Tb at 3.67 to 3.89 Å", "Ga1": "4 Ga (2 at 2.62, 1 at 2.89 and 1 at 3.07 Å) and 6 Tb at 3.02 to 3.29 Å", "Ga2": "5 Ga at 2.60 to 3.07 Å and 5 Tb (1 at 2.85, 2 at 3.07 and 2 at 3.12 Å)", "Ga3": "3 Ga (1 at 2.60 and 2 at 2.63 Å) and 6 Tb at 2.98 to 3.32 Å", "Ga4": "4 Ga at 2.62 to 2.86 Å and 6 Tb at 2.94 to 3.27 Å"}, "lowest_mixture_of_other_formulas": [{"formula": "TbGa2", "space_group": "P6/mmm", "share_of_atoms": 0.75, "formation_energy_eV_per_atom": -0.785, "structure_is_from": "the Materials Project"}, {"formula": "TbGa", "space_group": "Cmcm", "share_of_atoms": 0.25, "formation_energy_eV_per_atom": -0.751, "structure_is_from": "the Materials Project"}], "energy_above_that_mixture_meV_per_atom": 25}, "structure": {"cell": {"a": 11.439, "b": 9.634, "c": 6.13}, "sites": [["Tb", "4c", 0.0779, 0.25, 0.1506], ["Tb", "8d", 0.1488, 0.5115, 0.6109], ["Ga", "4c", 0.0044, 0.25, 0.6312], ["Ga", "4c", 0.253, 0.25, 0.8192], ["Ga", "4c", 0.3034, 0.25, 0.4062], ["Ga", "8d", 0.0891, 0.5548, 0.1279]], "relaxed_in": "r²SCAN", "before_relaxation": {"source": "a calculated one from the Materials Project", "space_group": "Pnma", "cell": {"a": 11.45, "b": 9.642, "c": 6.115}, "sites": [["Tb", "4c", 0.0773, 0.25, 0.1511], ["Tb", "8d", 0.1487, 0.5101, 0.6115], ["Ga", "4c", 0.004, 0.25, 0.6308], ["Ga", "4c", 0.2537, 0.25, 0.8223], ["Ga", "4c", 0.3032, 0.25, 0.406], ["Ga", "8d", 0.0896, 0.5543, 0.1282]]}}, "notes_on_the_results": {"notes": ["The formation energy is relative to hcp Tb (taken without spin, though weak 5d moments would lower that metal by about 20 meV per atom in r²SCAN with 4f frozen) and α-Ga.", "An estimate puts this formula's other structure higher. It rests on a stored DFT result in VASP's r²SCAN, shifted by a fit to the scale of our DFT code's r²SCAN. Only the shift depends on a structure that a learned potential relaxed. The nearest is in space group Cmcm, and is estimated to lie about 10 meV per atom higher.", "The relaxed crystal is itself among the listed phases, one from the Materials Project, and the Materials Project or the COD lists a sample in its space group.", "No lower state came from starting with parallel or opposed spins."]}, "run_times": {"relaxation_and_ground_state": ["The learned potential PET-OMat, first guess at the structure, which DFT may not use (32 atoms): 11 s on 4 vCPUs (AMD EPYC).", "Our DFT code, r²SCAN single point (32 atoms, 16 k-points, spin-polarised): 43 s on 4 vCPUs (AMD EPYC).", "Our DFT code, r²SCAN single point, 12 runs: from 11 s (32 atoms, 54 k-points, light settings) to 54 s (32 atoms, 54 k-points, spin-polarised, light settings) on 16 vCPUs, summing to 5.7 min.", "Our DFT code, r²SCAN relaxation (32 atoms, 60 k-points, 5 steps): 28 s on 16 vCPUs (AMD EPYC).", "Our DFT code, r²SCAN single point with band energies (32 atoms, 72 k-points, bands at 87 k-points): 36 s on 16 vCPUs (AMD EPYC).", "Together these used 1.9 vCPU-hours."]}}